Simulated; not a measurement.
{"material": "amorphous Al₄₀Hf₃₀Si₃₀ oxide", "nominal_atomic_percent": {"Al": 14.29, "Hf": 10.71, "O": 64.29, "Si": 10.71}, "how_its_cells_were_made": "The learned potential PET-MAD-S 1.6 cooled 6 melts of about 98 atoms (starting temperature 4100 to 4500 K) at 90 to 99 K/ps, with its pressure corrected to DFT's, to 45% of their starting temperature, and then to 300 K in a few ps. VASP, in r²SCAN+rVV10 without spin, then relaxed each glass's atoms and volume at 0 K. Springs kept the hot anions from pairing. So fast a quench leaves more disorder than a real glass has, and the composition may really crystallise or unmix.", "cell": "Number 3 of 6. One cell's values scatter about the glass's.", "atoms_in_the_cell": {"Al": 14, "Hf": 11, "O": 63, "Si": 10}, "structure": {"method": "A learned potential's quench, last relaxed in r²SCAN+rVV10 by our DFT code.", "cubic_cell_side_angstrom": 10.465, "positions_angstrom": {"Al": [[8.27, 6.2, 2.2], [2.12, 4.99, 2.58], [8.43, 2.49, 6.22], [7.19, 4.85, 5.95], [6.41, 4.57, 0.27], [3.18, 4.76, 10.43], [0.7, 9.66, 5.8], [4.09, 8.62, 9.28], [6.74, 7.3, 7.86], [6.46, 8.82, 2.91], [7.0, 3.59, 2.77], [8.72, 8.27, 5.44], [5.54, 4.14, 8.13], [9.77, 4.97, 4.16]], "Hf": [[8.32, 2.55, 9.87], [9.4, 10.36, 8.29], [1.23, 7.47, 9.32], [3.23, 0.07, 4.17], [0.26, 10.37, 0.82], [3.53, 7.77, 1.95], [5.01, 1.94, 6.33], [8.22, 0.66, 3.38], [0.61, 2.1, 3.89], [6.74, 9.45, 10.43], [2.71, 4.64, 5.66]], "O": [[7.71, 9.48, 8.68], [6.67, 1.09, 10.11], [10.23, 4.76, 7.73], [4.29, 1.85, 0.69], [5.8, 4.85, 2.06], [2.97, 9.53, 2.57], [7.79, 5.78, 0.53], [9.72, 6.58, 3.1], [9.27, 0.75, 10.24], [7.05, 3.94, 9.14], [1.25, 0.36, 4.58], [6.75, 3.15, 6.53], [6.3, 0.35, 6.3], [1.5, 2.78, 5.74], [7.31, 3.18, 1.07], [9.95, 1.12, 2.41], [8.4, 4.63, 3.01], [4.81, 4.74, 9.79], [4.22, 3.89, 6.77], [2.41, 1.7, 2.82], [2.84, 8.21, 8.1], [6.95, 7.03, 3.05], [7.05, 8.19, 6.27], [8.77, 1.83, 7.85], [1.83, 0.98, 0.39], [8.9, 6.51, 5.89], [9.52, 9.39, 6.54], [8.25, 8.17, 0.56], [1.84, 5.18, 9.3], [0.3, 9.25, 9.51], [4.98, 2.31, 8.55], [3.19, 4.46, 3.86], [0.6, 4.07, 3.21], [0.56, 7.21, 7.45], [4.67, 10.22, 9.6], [4.73, 8.7, 6.68], [6.22, 4.94, 4.5], [5.39, 8.46, 1.44], [4.41, 1.59, 4.53], [2.43, 9.02, 5.61], [0.79, 0.49, 7.18], [1.76, 6.85, 3.05], [2.4, 3.55, 1.04], [8.8, 4.09, 5.5], [7.18, 10.16, 1.92], [4.46, 6.86, 3.5], [10.08, 3.53, 9.99], [0.27, 8.79, 2.01], [3.23, 1.12, 6.87], [1.55, 2.81, 8.31], [10.23, 6.58, 10.35], [9.33, 1.56, 4.97], [3.22, 6.48, 6.16], [0.03, 8.39, 4.62], [2.87, 8.07, 0.01], [7.91, 9.25, 4.15], [5.68, 7.85, 9.19], [8.28, 6.86, 8.58], [0.67, 5.46, 5.41], [5.33, 9.37, 4.27], [7.02, 2.13, 3.67], [3.07, 5.84, 1.31], [6.27, 5.66, 7.26]], "Si": [[3.27, 8.01, 6.54], [5.95, 9.33, 5.8], [2.76, 1.98, 1.24], [5.09, 1.32, 9.81], [0.65, 4.06, 8.9], [8.67, 6.89, 10.11], [1.78, 1.78, 7.06], [0.42, 7.73, 3.19], [5.7, 5.92, 3.34], [10.27, 6.02, 6.69]]}}, "density": {"method": "The volume that VASP's r²SCAN+rVV10 gave after the learned potential's quench.", "known_error": "It was 4% from the measured density (root mean square) in 45 oxide glasses and dense films.", "g_per_cm3": 5.26}, "thermal_conductivity": {"method": "Calculated by the harmonic theory of Allen and Feldman, in r²SCAN+rVV10 without spin, by our plane-wave PAW DFT code. That relaxed the cell's atoms again at its volume, to 0.003 eV/Å, and found its force constants by perturbation theory, at 500 eV and Γ. They were interpolated to 4×4×4 wavevectors, with the long-ranged forces of the Born charges. A mode's diffusivity sums its couplings to the others by the heat flux, and we gave that sum's delta function a Gaussian's standard deviation of 1.4 meV, which is four spacings of the lower half of the modes. The modes have Bose–Einstein statistics, and the structure is frozen at every temperature. Anharmonicity, the long free paths of sound waves, any electrons' heat and a film's interfaces are left out.", "known_error": "It usually reads low, and it failed its check on films. For about 55 bulk oxide glasses at room temperature, it gave a median 0.8 of the measured value, and 0.65 to 1.1 for eight in ten. About a quarter of those were measured as diffusivities, which we multiplied by our own heat capacities. For 19 oxide and nitride films the median was 0.8 too, but that range was 0.5 to 1.6, and it predicted the changes between one laboratory's films no better than assuming none. In–Zn and In–Ga–Zn oxides read 0.45 to 0.75, and no oxide of Hf or Zr could be checked. Other temperatures are nearly unchecked, and the cold values can be much lower still, as Si₃N₄'s was at 100 K.", "at_300_k_w_per_m_k": 0.851, "along_x_y_and_z_at_300_k_w_per_m_k": [0.83, 0.854, 0.867], "by_temperature_w_per_m_k": {"100 K": 0.367, "150 K": 0.538, "200 K": 0.672, "250 K": 0.774, "300 K": 0.851, "400 K": 0.952, "500 K": 1.01, "600 K": 1.05}}, "dielectric_response": {"method": "Perturbation theory in r²SCAN+rVV10 by our DFT code, on a shifted 2×2×2 mesh, with the ions' part from the harmonic modes at Γ. One soft mode can dominate that part in a cell.", "known_error": "These weren't themselves checked against measurements. In 356 oxide cells both constants were a median 2% above those of a method in VASP, whose static constant erred by about 25% against measured oxides. That one was 1.6 to 1.8 times too high for five of nine films with much La or Zr, and only 0.4 to 0.6 of the four highest measured constants, those of Nb₂O₅, SrTa₂O₆, LaLuO₃ and a bismuth borate.", "electronic_dielectric_constant": 3.19, "static_dielectric_constant": 10.4, "mean_born_charges_e": {"Al": 2.98, "Hf": 4.64, "O": -2.01, "Si": 3.42}}, "run_times": ["r²SCAN+rVV10 relaxation, perturbation theory with a field and Allen–Feldman sums in our DFT code (98 atoms): 358 s on 16 vCPUs (AMD EPYC)."]}